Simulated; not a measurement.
{"formula": "PtSi3P2", "space_group": "P1", "property": "piezoelectric response", "method": {"name": "r²SCAN, from the Berry phases and stresses of strained cells, the Born charges and the vibrations at Γ, at 0 K", "program": "dft", "known_error": "In our tests of r²SCAN on three crystals like wurtzite, d₃₃ was 2 to 20% from the measured one, and a soft crystal's coefficients, or those whose electrons' and atoms' parts largely cancel, can be much further off."}, "notes": ["The coefficients are the independent ones of one domain, in Voigt's notation, with x along a and y in the plane of a and b. e is for a held strain, and d for a free crystal.", "The values leave out spin–orbit coupling."], "values": {"largest_longitudinal_e_C_per_m2": 0.32, "largest_longitudinal_d_pC_per_N": 1.5, "largest_shear_d_pC_per_N": 2.4, "size_of_hydrostatic_d_pC_per_N": 0.2, "largest_longitudinal_g_mV_m_per_N": 9.3, "largest_thickness_coupling_k2_percent": 0.2, "largest_shear_thickness_coupling_k2_percent": 0.2, "largest_clamped_film_e31f_C_per_m2": 0.2, "largest_harvesting_figure_GPa": 0.2, "e_C_per_m2": {"e11": 0.02, "e12": -0.03, "e13": 0.04, "e14": 0.01, "e15": 0.03, "e16": -0.13, "e21": 0.08, "e22": -0.3, "e23": 0.1, "e24": 0.07, "e25": 0.01, "e26": 0.05, "e31": -0.05, "e32": -0.03, "e33": 0.07, "e34": -0.17, "e35": 0.09, "e36": 0.03}, "d_pC_per_N": {"d11": 0.0, "d12": -0.1, "d13": 0.2, "d14": -0.2, "d15": 0.3, "d16": -1.2, "d21": 0.7, "d22": -1.4, "d23": 0.5, "d24": 0.3, "d25": -0.3, "d26": 0.9, "d31": -0.3, "d32": -0.3, "d33": 0.6, "d34": -2.0, "d35": 0.4, "d36": -0.1}}, "structure": {"cell": {"a": 4.868, "b": 5.502, "c": 8.104, "alpha": 91.51, "beta": 93.48, "gamma": 108.03}, "sites": [["Pt", "1a", 0, 0, 0], ["Pt", "1a", 0.1471, 0.283, 0.442], ["Si", "1a", 0.2045, 0.7375, 0.8379], ["Si", "1a", 0.3245, 0.0389, 0.2457], ["Si", "1a", 0.5012, 0.3092, 0.6743], ["Si", "1a", 0.7083, 0.6155, 0.1107], ["Si", "1a", 0.8134, 0.2471, 0.1961], ["Si", "1a", 0.8156, 0.8932, 0.5152], ["P", "1a", 0.339, 0.403, 0.9203], ["P", "1a", 0.4431, 0.682, 0.3273], ["P", "1a", 0.6423, 0.9778, 0.7593], ["P", "1a", 0.9427, 0.5554, 0.6046]], "relaxed_in": "r²SCAN", "starting_structure": "a calculated one from the Materials Project"}, "ground_state": {"method": "r²SCAN", "program": "dft", "energy_above_hull_meV_per_atom": 0, "magnetic_order": "none"}, "notes_on_the_results": {"notes": ["Elastic constants, with the atoms free and no field: C₁₁ = 208, C₁₂ = 79.3, C₁₃ = 100, C₂₂ = 280, C₂₃ = 62.8, C₃₃ = 235, C₄₄ = 92.3, C₅₅ = 125 and C₆₆ = 112 GPa, among others.", "The longitudinal e is largest in size along (x, y, z) = (−0.10, 0.97, −0.24), at −0.32 C/m². Of that, −0.23 comes from the electrons with the atoms held, and −0.09 from the atoms' shifts, to which the vibration at 517 cm⁻¹ (67% Si and 32% P, by kinetic energy) gives −0.16.", "A plate's most nearly longitudinal thickness vibration has a coupling k² of up to 0.2%, with the plate's normal along (x, y, z) = (−0.22, 0.97, −0.11). Along it, the static permittivity with the cell held is 18.5, and the stiffness against stretching is 277 GPa. A shear thickness vibration's k² is up to 0.2%, with the normal along (x, y, z) = (0.31, 0.70, 0.64). Its motion is along (x, y, z) = (−0.42, 0.81, −0.42), with an e of 0.22 C/m² in size and a stiffness at zero field of 118 GPa. The static permittivity along that normal is 18.4.", "In a film that its substrate holds in the plane, the transverse coefficient e₃₁,f, which is the charge on its faces for a stretch in the plane, is up to 0.20 C/m² in size, with the film's normal along (x, y, z) = (0.22, −0.87, 0.44). With that normal, e₃₁,f is −0.20 C/m² for a stretch along (x, y, z) = (0.90, 0.00, −0.44), against −0.15 for one across that. Of the −0.20, +0.01 comes from the electrons with the atoms held, and −0.21 from the atoms' shifts, to which the vibration at 517 cm⁻¹ (67% Si and 32% P, by kinetic energy) gives −0.17. The harvesting figure e₃₁,f²/ε is up to 0.2 GPa, with the normal along (x, y, z) = (0.20, −0.88, 0.43), where the film's relative permittivity is 18.5.", "In size, the largest longitudinal d is 1.5 pC/N, along (x, y, z) = (−0.22, 0.97, −0.09). The largest voltage coefficient g of a plate with electrodes on its faces, which is d over the free crystal's permittivity, both along its normal, is 9.3 mV m/N, along (x, y, z) = (−0.20, 0.98, −0.10). The largest shear coefficient of any cut is 2.4 pC/N in size, with the field along (x, y, z) = (0.07, 0.42, 0.90), and the shear in a plane that contains the field. The hydrostatic coefficient, which is the polarisation that an equal pressure on all sides gives, is 0.2 pC/N in size.", "The remaining notes are on the crystal's structure and ground state.", "At its size, the gap in r²SCAN is typically 20 to 40% too narrow, by our tests, and can be under half the real one."]}, "run_times": {"this_property": ["r²SCAN DFPT Γ-point phonons, permittivity and Born charges with their ground state (12 atoms, 120 k-points, further k-points of its own for the field's response): 2.0 min on 16 vCPUs (AMD EPYC).", "r²SCAN single point with Berry-phase polarisation, 13 runs (12 atoms, 168 k-points): 19 to 31 s each on 16 vCPUs (AMD EPYC), summing to 5.5 min.", "Together these used 2.0 vCPU-hours."]}}